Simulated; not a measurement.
{"series": "Capture at the (+5/+4) level of defects on a site of O in monoclinic HfO₂", "what_changes": "the atom that is put in", "about": "These values are gathered from the members' own records, and the series may have further members that aren't given here. A pair of members is compared in the methods that have both. The methods disagree on it if two put it in opposite orders, each by more than any stated margin, and it's otherwise too close to tell if one is within that margin. Signs are counted likewise. A percentage is null where the mean size is within the margin. Agreement between methods doesn't show that they're right.", "quantities": [{"quantity": "the level above the valence band, in eV", "methods_and_checks": ["DFT, in supercells of 120 to 224 sites, with the screened hybrid HSE06, r²SCAN with 1/ε∞ of exact exchange (DD-r²SCAN), the middle-range hybrid HISS and plain r²SCAN. Each has its own band edges and its own curves, along the line between the two charges' minima. A small v is a vacancy. HSE06's levels passed their lab check, missing 55 measured ones, mostly in Si, Ge and GaN, by 0.13 eV on average (10% of the gap), while HISS's and r²SCAN's failed it. HSE06's differences within a host missed by 0.14 eV, nearly their own mean size, its only three in oxides were about 0.4 eV too shallow, and no gate oxide or silicon nitride was checked."], "members": [{"member": "C_O", "note": "It lies on site 2 of O's 2 kinds (3 Hf at a mean 2.08 Å in the crystal). +5 is never the stable charge. Its own record has further notes. In C_O(+5), C has left its site. In C_O(+4), C has left its site.", "HSE06": 1.38, "DD-r²SCAN": 1.81, "HISS": 1.95, "r²SCAN": 0.57}, {"member": "N_O", "note": "It lies on site 2 of O's 2 kinds (3 Hf at a mean 2.08 Å in the crystal). Its own record has further notes. In N_O(+5), N has left its site. In N_O(+4), N has left its site. It's outside the gap in r²SCAN.", "HSE06": 0.54, "DD-r²SCAN": 0.78, "HISS": 0.86, "r²SCAN": -0.17}, {"member": "S_O", "note": "It lies on site 2 of O's 2 kinds (3 Hf at a mean 2.08 Å in the crystal). +5 is never the stable charge. Its own record has further notes. In S_O(+5), S has left its site. In S_O(+4), S has left its site. It's outside the gap in r²SCAN. The search for starts, in HSE06 or r²SCAN, met a state well under its own lowest S_O(+4), at this charge or another, in which the host had rearranged further or another defect had formed. That state wasn't taken as a start.", "HSE06": 0.32, "DD-r²SCAN": 0.72, "r²SCAN": -0.31}, {"member": "Se_O", "note": "It lies on site 1 of O's 2 kinds (4 Hf at a mean 2.20 Å in the crystal). +5 is never the stable charge. Its own record has further notes. In Se_O(+5), Se has left its site. In Se_O(+4), Se has left its site. It's outside the gap in r²SCAN.", "HSE06": 0.05, "DD-r²SCAN": 0.43, "HISS": 0.4, "r²SCAN": -0.5}, {"member": "Br_O", "note": "It lies on site 2 of O's 2 kinds (3 Hf at a mean 2.08 Å in the crystal). +4 is never the stable charge. Its own record has further notes. In Br_O(+5), Br has left its site. In Br_O(+4), Br has left its site. It's outside the gap in r²SCAN.", "HSE06": 0.31, "DD-r²SCAN": 0.57, "HISS": 0.78, "r²SCAN": -0.61}]}, {"quantity": "the mean of the two charges' relaxation energies, in eV", "methods_and_checks": ["DFT, in supercells of 120 to 224 sites, with the screened hybrid HSE06, r²SCAN with 1/ε∞ of exact exchange (DD-r²SCAN), the middle-range hybrid HISS and plain r²SCAN. Each has its own band edges and its own curves, along the line between the two charges' minima. A small v is a vacancy. These missed their lab check: 20 in HSE06, mostly in GaN, were too large by 0.17 eV on average (53% of their mean), as an offset and not a factor, though changes within a host were good to 28%."], "members": [{"member": "C_O", "note": "It lies on site 2 of O's 2 kinds (3 Hf at a mean 2.08 Å in the crystal). +5 is never the stable charge. Its own record has further notes. In C_O(+5), C has left its site. In C_O(+4), C has left its site. HSE06's, DD-r²SCAN's and r²SCAN's rest on an extended curve.", "HSE06": 2.72, "DD-r²SCAN": 2.9, "HISS": 3.02}, {"member": "N_O", "note": "It lies on site 2 of O's 2 kinds (3 Hf at a mean 2.08 Å in the crystal). Its own record has further notes. In N_O(+5), N has left its site. In N_O(+4), N has left its site.", "HSE06": 1.4, "DD-r²SCAN": 1.47, "HISS": 1.56, "r²SCAN": 1.15}, {"member": "S_O", "note": "It lies on site 2 of O's 2 kinds (3 Hf at a mean 2.08 Å in the crystal). +5 is never the stable charge. Its own record has further notes. In S_O(+5), S has left its site. In S_O(+4), S has left its site. r²SCAN's rests on an extended curve.", "HSE06": 1.27, "DD-r²SCAN": 1.34, "HISS": 1.44, "r²SCAN": 1.13}, {"member": "Se_O", "note": "It lies on site 1 of O's 2 kinds (4 Hf at a mean 2.20 Å in the crystal). +5 is never the stable charge. Its own record has further notes. In Se_O(+5), Se has left its site. In Se_O(+4), Se has left its site. r²SCAN's rests on an extended curve.", "HSE06": 0.88, "DD-r²SCAN": 0.92, "HISS": 1.0, "r²SCAN": 0.69}, {"member": "Br_O", "note": "It lies on site 2 of O's 2 kinds (3 Hf at a mean 2.08 Å in the crystal). +4 is never the stable charge. Its own record has further notes. In Br_O(+5), Br has left its site. In Br_O(+4), Br has left its site. HSE06's and r²SCAN's rest on an extended curve.", "HSE06": 2.0, "DD-r²SCAN": 2.11, "HISS": 2.38}]}, {"quantity": "the classical barrier to capturing a hole, in eV, where the level is in the gap and the curves give one under 2.5", "methods_and_checks": ["DFT, in supercells of 120 to 224 sites, with the screened hybrid HSE06, r²SCAN with 1/ε∞ of exact exchange (DD-r²SCAN), the middle-range hybrid HISS and plain r²SCAN. Each has its own band edges and its own curves, along the line between the two charges' minima. A small v is a vacancy. These missed their lab check: half of 16 in HSE06 were 0.12 to 2.3 eV where the measured activation energy is under 0.09, so a high one doesn't show that the real capture is slow."], "members": [{"member": "C_O", "note": "It lies on site 2 of O's 2 kinds (3 Hf at a mean 2.08 Å in the crystal). +5 is never the stable charge. Its own record has further notes. In C_O(+5), C has left its site. In C_O(+4), C has left its site. DD-r²SCAN's and r²SCAN's rest on an extended curve."}, {"member": "N_O", "note": "It lies on site 2 of O's 2 kinds (3 Hf at a mean 2.08 Å in the crystal). Its own record has further notes. In N_O(+5), N has left its site. In N_O(+4), N has left its site.", "DD-r²SCAN": 0.08, "HISS": 0.08}, {"member": "S_O", "note": "It lies on site 2 of O's 2 kinds (3 Hf at a mean 2.08 Å in the crystal). +5 is never the stable charge. Its own record has further notes. In S_O(+5), S has left its site. In S_O(+4), S has left its site.", "DD-r²SCAN": 0.09}, {"member": "Se_O", "note": "It lies on site 1 of O's 2 kinds (4 Hf at a mean 2.20 Å in the crystal). +5 is never the stable charge. Its own record has further notes. In Se_O(+5), Se has left its site. In Se_O(+4), Se has left its site.", "DD-r²SCAN": 0.06, "HISS": 0.09}, {"member": "Br_O", "note": "It lies on site 2 of O's 2 kinds (3 Hf at a mean 2.08 Å in the crystal). +4 is never the stable charge. Its own record has further notes. In Br_O(+5), Br has left its site. In Br_O(+4), Br has left its site."}]}]}